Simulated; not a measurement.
{"formula": "Sc3AuZn2", "space_group": "P-3m1", "property": "orbital make-up of the electronic states", "method": {"name": "r²SCAN, with Löwdin's projections of the states", "program": "our DFT code", "known_error": "In our tests on 61 crystals, our DFT code and VASP agreed within 0.05 eV on a centre and 1 point on a share nine times in ten, but another choice of orbitals often changes a share by 10 to 60% of itself, and typically moves a centre by 0.1 eV, or by 0.3 for an early metal's d and 0.7 for a metal's p."}, "notes": ["Our DFT code projects the states on free atoms' orbitals, made orthogonal by Löwdin's method, and our own script averages over energy, so counts and shares are approximate.", "A shell's centre is the mean energy of the middle 80% of its filled states, over all its element's atoms, and its marks are the means around their 10% and 90% points. Its count includes its share of the bonds, so a formally empty shell has one too.", "In our tests against measurement (in arXiv:1505.05245 and arXiv:2007.11150), r²SCAN put the d states of Zn and Cd 1.6 to 3.2 eV too high.", "Energies are from the Fermi level, and states are counted down to −12 eV, or −17 for Sc 3d and Zn 3d. A shell may have gaps between its marks, so its centre is a mean and needn't be a level. Weight in a distant band can pull a mark far out, and the centre too.", "Densities of states are of both spins, and are converged to about 5%, except beside narrow peaks and in dips. Those at the Fermi level are averaged over about 0.1 eV, so beside a steep edge they take in its tail.", "The rest of the states lies in shells that aren't named, such as most elements' outer s, or in no orbital, as between the atoms. Most metals' empty p shells aren't projected on, so their neighbours' counts and shares take in part of that weight.", "The d shell of Sc is wide enough to take in part of the neighbours' states, so its weight in the filled states and at the Fermi level can be too high.", "These states are calculated without spin–orbit coupling, which would split Au 5d."], "structure": {"cell": {"a": 4.735, "c": 5.799}, "sites": [["Sc", "1a", 0, 0, 0], ["Sc", "2d", "1/3", "2/3", 0.3354], ["Au", "1b", 0, 0, 0.5], ["Zn", "2d", "1/3", "2/3", 0.8478]], "relaxed_in": "r²SCAN", "starting_structure": "a calculated one from the Alexandria database"}, "values": {"filled_shells": {"Sc 3d": {"electrons_per_atom": 2.1, "centre_eV": -1.88, "lower_mark_eV": -5.4, "upper_mark_eV": -0.2}, "Au 5d": {"electrons_per_atom": 9.5, "centre_eV": -5.31, "lower_mark_eV": -5.7, "upper_mark_eV": -4.6}, "Zn 3d": {"electrons_per_atom": 9.9, "centre_eV": -7.34, "lower_mark_eV": -7.5, "upper_mark_eV": -7.2}}, "states_at_the_fermi_level_per_eV_per_atom": 0.63, "mean_states_per_eV_per_atom_in_ranges_from_the_fermi_level": {"−1.5 to 0 eV": 0.62, "−0.3 to 0 eV": 0.64, "0 to 0.3 eV": 0.6, "0 to 1.5 eV": 0.96}, "shares_at_the_fermi_level_percent": {"Sc 3d": 71, "Au 5d": 3, "Zn 3d": 1, "the rest": 25}, "states_at_the_fermi_level_per_eV_per_atom_of_its_element": {"Sc 3d": 0.9, "Au 5d": 0.097, "Zn 3d": 0.014}}, "ground_state": {"method": "r²SCAN", "program": "our DFT code", "energy_above_hull_meV_per_atom": 5, "magnetic_order": "none"}, "notes_on_the_results": {"notes": ["Within 1.5 eV of the Fermi level the density of states, per eV and atom and averaged over about 0.1 eV, is highest (1.42) at +0.55 eV. It stays above half of that from +0.28 to +0.72 eV. Within 1.5 eV of the Fermi level it is lowest (0.35) at +0.80 eV."]}, "run_times": {"this_property": ["Our DFT code, r²SCAN single point with density of states (6 atoms, 486 k-points, 3,072-point k-mesh for the density of states): 12 s on 16 vCPUs (AMD EPYC)."]}}